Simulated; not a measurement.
{"material": "NbSi₂ on 6H-SiC(000-1)", "family": "contacts to silicon carbide", "design": {"semiconductor": "6H-SiC", "face": "(000-1)", "contact": "NbSi2"}, "name": "NbSi₂ on 6H-SiC(000-1)", "semiconductor": "6H-SiC", "semiconductor_face": "(000-1)", "contact": "NbSi2", "contact_structure": "CrSi₂ type", "contact_space_group": "P6_222", "spin": "none, so any magnetic order is left out", "terminating_element": null, "segregated_element": null, "method": "Periodic cells of alternating semiconductor and contact, each with two interfaces and its own orientation of the contact, which takes the strain. The learned potential PET-MAD chose each cell's endings and arrangement. Our DFT code then relaxed all but the semiconductor's middle in r²SCAN (PAW, 480 eV). A barrier joins r²SCAN's Fermi level to the bulk's HSE06 band edges through the electrostatic potential in that middle, with spin–orbit coupling in the valence edge. It is the named face's, and the interface energy is the mean of that face's and the opposite one's. The interface energy is against the bulk semiconductor and the strained contact, whose strain energy is the learned potential's, at the chemical potentials given, which are in the middle of any range that is left free, and against the pure element for any added atoms. That with no reservoir has each cell at the potentials that favour it least, of those that the two crystals allow. A relaxation has settled once its forces are under 0.12 eV/Å and the next step promises under 0.03 eV, or once they are under 0.35 eV/Å and two steps have gained under 0.03 eV.", "check_against_measurements": {"summary": "This method failed its comparison with measurements on such contacts. Against 8 published barriers of cleanly laid or reacted contacts on bare 6H-SiC, it was 0.39 eV off (root mean square), and 0.18 eV too high on average. Seven more, on oxygen-covered 3C-SiC, were 0.71 eV too low. Over all 15, the difference between two contacts was 0.51 eV off, which is worse than the 0.41 eV of predicting none, and had the right sign in only 12 of 23 pairs that differ by 0.2 eV or more. Most compounds, and interface energies, are unchecked. The calculated gaps are 0.11 to 0.14 eV under the measured ones in Hara's thesis (Kyoto University). So these values are this method's, and aren't known to be a real contact's.", "properties": {}}, "notes": ["on this polar face the barrier is rough, as the potential's slope in the semiconductor's middle is followed in a straight line to the face", "every interface is clean and at 0 K; the search lets the outer 3 to 4 Å of each crystal mix, which for a reactive metal can take up most or all of the contact, as that may be only 11 Å thick", "the search is short and can miss the lowest arrangement, and the barriers have no image lowering or band bending", "the k-mesh is shifted to leave out the zone's centre, so states at a band's very edge aren't sampled; a negative barrier means that the Fermi level lies in the band, and its size is rough", "VASP supplied the band edges' small steps from the k-mesh to the true extrema, and the spin–orbit shift", "the search could add or remove outer atoms, so the element that meets the contact needn't be the one that usually ends this face"], "electron_barrier_eV": 0.97, "hole_barrier_eV": 1.94, "hse06_band_gap_eV": 2.91, "interface_energy_J_per_m2": 2.57, "interface_energy_with_no_reservoir_J_per_m2": 2.61, "values_are": "means over the cells", "cells_without_a_result": 0, "barrier_standard_error_eV": 0.19, "barrier_standard_error_is": "from the 0.27 eV by which such a contact's cells usually scatter", "chemical_potentials_against_the_elements_eV": {"Si": -0.36, "C": -0.36, "Nb": -0.89}, "cells": [{"contact_face": "(0001)", "contact_strains_percent": [-2.0, -2.0], "area_angstrom2": 57.4, "formula": "C64Nb18Si99", "electron_barrier_eV": 0.97, "hole_barrier_eV": 1.94, "interface_energy_J_per_m2": 2.53, "rough_electron_barrier_at_the_opposite_face_eV": 1.42, "k_mesh": [4, 4, 1], "largest_force_eV_per_angstrom": 0.058, "relaxation_settled": true, "thickest_mixed_layer_angstrom": 0.0, "contact_atoms": 54, "contact_atoms_over_3.6_angstrom_from_the_semiconductors": 34, "structure_from_the_learned_potential": {"lattice_angstrom": [[6.153, 5.329, 0.0], [-7.692, 2.664, 0.0], [-2.334, 2.227, 36.399]], "species": ["Si", "Nb", "Nb", "Si", "Si", "Si", "Si", "Si", "Nb", "Si", "Si", "Nb", "Nb", "Nb", "Si", "Si", "Si", "Si", "C", "Si", "Si", "Si", "Si", "Si", "Si", "Si", "C", "C", "C", "C", "C", "C", "C", "Si", "Si", "Si", "Si", "Si", "Si", "Si", "C", "C", "C", "C", "C", "C", "C", "Si", "Si", "Si", "Si", "Si", "Si", "Si", "C", "C", "C", "C", "C", "C", "C", "Si", "Si", "Si", "Si", "Si", "Si", "Si", "C", "C", "C", "C", "C", "C", "C", "Si", "Si", "Si", "Si", "Si", "Si", "Si", "C", "C", "C", "C", "C", "C", "C", "Si", "Si", "Si", "Si", "Si", "Si", "Si", "C", "C", "C", "C", "C", "C", "C", "Si", "Si", "Si", "Si", "Si", "Si", "Si", "C", "C", "C", "C", "C", "C", "C", "Si", "Si", "Si", "Si", "Si", "Si", "Si", "C", "C", "C", "C", "C", "C", "C", "Si", "Si", "Si", "Si", "Si", "Si", "Si", "C", "C", "C", "C", "C", "C", "C", "Nb", "Nb", "Si", "Si", "Si", "Si", "Si", "Si", "Nb", "Nb", "Si", "Nb", "Nb", "Si", "Si", "Si", "Si", "Si", "Nb", "Nb", "Nb", "Si", "Si", "Si", "Si", "Si", "Si", "Si", "Si", "Si", "Nb", "Nb", "Nb", "Si", "Si", "Si"], "cartesian_positions_angstrom": [[-5.112, 2.599, -15.23], [0.017, 0.869, -15.241], [1.578, 5.314, -15.226], [-0.987, 6.249, -15.222], [-0.523, 3.474, -15.192], [2.121, 2.716, -15.181], [-2.481, 1.796, -15.178], [4.077, 4.393, -15.159], [-3.051, 4.426, -15.12], [-6.273, 3.285, -13.147], [0.182, 5.564, -13.129], [-3.821, 2.161, -13.0], [-2.28, 6.683, -12.974], [0.79, 3.092, -12.966], [-1.266, 1.353, -12.934], [2.866, 4.837, -12.883], [-1.765, 3.959, -12.794], [-4.355, 4.897, -12.778], [0.025, 7.095, -12.14], [0.006, 1.794, -10.47], [1.558, 4.43, -10.439], [-3.106, 1.786, -10.428], [4.626, 4.447, -10.425], [-4.578, 4.447, -10.398], [-1.596, 4.445, -10.385], [0.011, 7.094, -10.328], [-0.019, 3.567, -9.81], [-1.539, 0.907, -9.808], [-6.145, 3.566, -9.793], [3.09, 3.559, -9.761], [1.537, 6.189, -9.744], [-1.536, 6.212, -9.733], [-3.088, 3.552, -9.714], [-1.533, 0.897, -7.902], [-0.005, 3.557, -7.889], [-6.151, 3.565, -7.886], [3.08, 3.556, -7.874], [1.544, 6.203, -7.866], [-1.545, 6.212, -7.854], [-3.08, 3.553, -7.849], [0.002, 0.006, -7.262], [1.535, 2.672, -7.257], [-1.534, 2.664, -7.251], [-0.001, 5.323, -7.243], [-4.623, 2.66, -7.248], [3.089, 5.332, -7.25], [-3.081, 5.331, -7.231], [-4.618, 2.664, -5.353], [-3.078, 5.33, -5.344], [-1.534, 2.663, -5.354], [0.001, 5.326, -5.35], [0.002, 0.004, -5.36], [1.537, 2.668, -5.357], [3.083, 5.331, -5.355], [-6.153, 3.555, -4.722], [3.075, 3.554, -4.719], [-3.076, 3.55, -4.72], [-1.537, 6.22, -4.72], [-1.535, 0.888, -4.719], [-0.0, 3.552, -4.718], [1.54, 6.216, -4.72], [-6.153, 3.553, -2.831], [3.077, 3.553, -2.831], [-3.077, 3.553, -2.831], [-1.538, 6.217, -2.831], [-1.538, 0.888, -2.831], [0.0, 3.553, -2.831], [1.538, 6.217, -2.831], [0.0, 1.776, -2.204], [1.538, 4.441, -2.204], [-4.615, 4.441, -2.204], [4.615, 4.441, -2.204], [-3.077, 1.776, -2.204], [-1.538, 4.441, -2.204], [0.0, 7.105, -2.204], [0.0, 1.776, -0.317], [1.538, 4.441, -0.317], [-4.615, 4.441, -0.317], [4.615, 4.441, -0.317], [-3.077, 1.776, -0.317], [-1.538, 4.441, -0.317], [0.0, 7.105, -0.317], [-4.615, 2.664, 0.307], [-3.077, 5.329, 0.307], [-1.538, 2.664, 0.307], [0.0, 5.329, 0.307], [0.0, 0.0, 0.307], [1.538, 2.664, 0.307], [3.077, 5.329, 0.307], [-4.615, 2.664, 2.2], [-3.077, 5.329, 2.2], [-1.538, 2.664, 2.2], [0.0, 5.329, 2.2], [0.0, 0.0, 2.2], [1.538, 2.664, 2.2], [3.077, 5.329, 2.2], [0.0, 1.776, 2.831], [1.538, 4.441, 2.831], [-4.615, 4.441, 2.831], [4.615, 4.441, 2.831], [-3.077, 1.776, 2.831], [-1.538, 4.441, 2.831], [0.0, 7.105, 2.831], [-0.002, 1.777, 4.719], [1.537, 4.436, 4.72], [-4.615, 4.439, 4.715], [4.615, 4.439, 4.716], [-3.076, 1.775, 4.715], [-1.535, 4.439, 4.72], [-0.001, 7.103, 4.714], [-6.153, 3.55, 5.344], [3.078, 3.548, 5.347], [-3.077, 3.552, 5.346], [-1.539, 6.217, 5.346], [-1.541, 0.886, 5.346], [0.0, 3.55, 5.363], [1.539, 6.216, 5.343], [-6.159, 3.556, 7.224], [1.535, 6.208, 7.224], [-3.067, 3.552, 7.228], [-1.532, 6.222, 7.229], [3.079, 3.538, 7.23], [-1.55, 0.885, 7.23], [-0.002, 3.549, 7.262], [-4.614, 2.666, 7.844], [3.068, 5.31, 7.854], [-0.007, 0.008, 7.856], [-0.001, 5.346, 7.864], [-3.061, 5.328, 7.867], [-1.556, 2.649, 7.869], [1.554, 2.65, 7.869], [-4.611, 2.661, 9.712], [3.061, 5.308, 9.745], [-0.009, 0.014, 9.748], [-3.056, 5.327, 9.758], [0.013, 5.324, 9.771], [1.528, 2.656, 9.776], [-1.534, 2.665, 9.782], [0.003, 3.551, 10.287], [-1.59, 0.859, 10.405], [1.573, 6.218, 10.411], [3.097, 3.514, 10.426], [-1.514, 6.274, 10.428], [-6.177, 3.511, 10.436], [-3.075, 3.575, 10.444], [4.566, 4.424, 12.214], [-4.567, 2.666, 12.285], [-2.598, 4.318, 12.329], [0.748, 1.087, 12.329], [1.835, 5.444, 12.331], [-0.745, 6.026, 12.343], [2.613, 2.764, 12.347], [-1.876, 1.646, 12.34], [-0.006, 3.544, 12.543], [-0.776, 7.543, 14.512], [4.414, 5.752, 14.509], [2.308, 4.005, 14.578], [-2.308, 3.09, 14.583], [1.734, 6.656, 14.528], [-2.882, 5.731, 14.58], [-4.809, 4.038, 14.6], [-0.224, 4.932, 14.657], [0.221, 2.157, 14.657], [1.543, 1.765, 16.807], [3.074, 6.206, 16.76], [-1.546, 5.329, 16.803], [0.515, 7.045, 16.771], [3.591, 3.485, 16.788], [-1.018, 2.596, 16.798], [-3.597, 3.604, 16.791], [5.636, 5.374, 16.769], [1.016, 4.497, 16.803], [0.446, 0.891, 18.978], [1.999, 5.336, 19.01], [-2.629, 4.46, 18.986], [-4.618, 2.655, 18.992], [4.61, 4.431, 18.989], [-0.002, 3.545, 18.994], [-2.001, 1.739, 18.966], [-0.449, 6.184, 18.993], [2.618, 2.653, 19.025]]}, "structure_relaxed_in_r2scan": {"lattice_angstrom": [[6.153, 5.329, 0.0], [-7.692, 2.664, 0.0], [-2.35, 2.236, 36.419]], "species": ["Si", "Nb", "Nb", "Si", "Si", "Si", "Si", "Si", "Nb", "Si", "Si", "Nb", "Nb", "Nb", "Si", "Si", "Si", "Si", "C", "Si", "Si", "Si", "Si", "Si", "Si", "Si", "C", "C", "C", "C", "C", "C", "C", "Si", "Si", "Si", "Si", "Si", "Si", "Si", "C", "C", "C", "C", "C", "C", "C", "Si", "Si", "Si", "Si", "Si", "Si", "Si", "C", "C", "C", "C", "C", "C", "C", "Si", "Si", "Si", "Si", "Si", "Si", "Si", "C", "C", "C", "C", "C", "C", "C", "Si", "Si", "Si", "Si", "Si", "Si", "Si", "C", "C", "C", "C", "C", "C", "C", "Si", "Si", "Si", "Si", "Si", "Si", "Si", "C", "C", "C", "C", "C", "C", "C", "Si", "Si", "Si", "Si", "Si", "Si", "Si", "C", "C", "C", "C", "C", "C", "C", "Si", "Si", "Si", "Si", "Si", "Si", "Si", "C", "C", "C", "C", "C", "C", "C", "Si", "Si", "Si", "Si", "Si", "Si", "Si", "C", "C", "C", "C", "C", "C", "C", "Nb", "Nb", "Si", "Si", "Si", "Si", "Si", "Si", "Nb", "Nb", "Si", "Nb", "Nb", "Si", "Si", "Si", "Si", "Si", "Nb", "Nb", "Nb", "Si", "Si", "Si", "Si", "Si", "Si", "Si", "Si", "Si", "Nb", "Nb", "Nb", "Si", "Si", "Si"], "cartesian_positions_angstrom": [[-5.103, 2.596, -15.22], [0.031, 0.868, -15.232], [1.602, 5.309, -15.223], [-0.965, 6.241, -15.212], [-0.523, 3.476, -15.186], [2.14, 2.699, -15.191], [-2.474, 1.79, -15.178], [4.103, 4.387, -15.152], [-3.04, 4.418, -15.101], [-6.266, 3.298, -13.126], [0.209, 5.544, -13.104], [-3.824, 2.139, -13.021], [-2.252, 6.689, -12.979], [0.807, 3.088, -13.028], [-1.257, 1.333, -12.916], [2.893, 4.858, -12.872], [-1.757, 3.912, -12.761], [-4.327, 4.918, -12.745], [0.067, 7.094, -12.152], [-0.002, 1.773, -10.463], [1.553, 4.437, -10.424], [-3.13, 1.784, -10.443], [4.629, 4.461, -10.443], [-4.573, 4.459, -10.369], [-1.594, 4.431, -10.368], [0.014, 7.09, -10.326], [-0.016, 3.554, -9.81], [-1.553, 0.909, -9.799], [-6.146, 3.564, -9.791], [3.084, 3.571, -9.753], [1.529, 6.19, -9.724], [-1.538, 6.207, -9.74], [-3.088, 3.55, -9.701], [-1.545, 0.898, -7.899], [-0.007, 3.557, -7.882], [-6.156, 3.564, -7.883], [3.077, 3.563, -7.871], [1.536, 6.204, -7.857], [-1.549, 6.211, -7.856], [-3.084, 3.553, -7.841], [-0.004, 0.006, -7.262], [1.534, 2.672, -7.255], [-1.537, 2.665, -7.245], [-0.007, 5.323, -7.234], [-4.627, 2.661, -7.241], [3.081, 5.334, -7.241], [-3.086, 5.333, -7.227], [-4.621, 2.664, -5.35], [-3.081, 5.332, -5.344], [-1.537, 2.663, -5.351], [-0.003, 5.325, -5.346], [-0.002, 0.004, -5.36], [1.535, 2.667, -5.355], [3.079, 5.331, -5.35], [-6.156, 3.555, -4.72], [3.073, 3.555, -4.716], [-3.078, 3.552, -4.718], [-1.539, 6.221, -4.718], [-1.538, 0.889, -4.717], [-0.001, 3.551, -4.715], [1.537, 6.217, -4.717], [-6.153, 3.553, -2.831], [3.077, 3.553, -2.831], [-3.077, 3.553, -2.831], [-1.538, 6.217, -2.831], [-1.538, 0.888, -2.831], [0.0, 3.553, -2.831], [1.538, 6.217, -2.831], [0.0, 1.776, -2.204], [1.538, 4.441, -2.204], [-4.615, 4.441, -2.204], [4.615, 4.441, -2.204], [-3.077, 1.776, -2.204], [-1.538, 4.441, -2.204], [0.0, 7.105, -2.204], [0.0, 1.776, -0.317], [1.538, 4.441, -0.317], [-4.615, 4.441, -0.317], [4.615, 4.441, -0.317], [-3.077, 1.776, -0.317], [-1.538, 4.441, -0.317], [0.0, 7.105, -0.317], [-4.615, 2.664, 0.307], [-3.077, 5.329, 0.307], [-1.538, 2.664, 0.307], [0.0, 5.329, 0.307], [0.0, 0.0, 0.307], [1.538, 2.664, 0.307], [3.077, 5.329, 0.307], [-4.615, 2.664, 2.2], [-3.077, 5.329, 2.2], [-1.538, 2.664, 2.2], [0.0, 5.329, 2.2], [0.0, 0.0, 2.2], [1.538, 2.664, 2.2], [3.077, 5.329, 2.2], [0.0, 1.776, 2.831], [1.538, 4.441, 2.831], [-4.615, 4.441, 2.831], [4.615, 4.441, 2.831], [-3.077, 1.776, 2.831], [-1.538, 4.441, 2.831], [0.0, 7.105, 2.831], [-0.003, 1.778, 4.719], [1.537, 4.437, 4.72], [-4.615, 4.441, 4.714], [4.614, 4.44, 4.716], [-3.077, 1.776, 4.715], [-1.535, 4.441, 4.72], [-0.001, 7.106, 4.714], [-6.155, 3.553, 5.341], [3.079, 3.549, 5.346], [-3.075, 3.554, 5.343], [-1.539, 6.219, 5.346], [-1.542, 0.887, 5.344], [0.0, 3.552, 5.362], [1.538, 6.217, 5.341], [-6.16, 3.562, 7.222], [1.533, 6.209, 7.222], [-3.064, 3.553, 7.225], [-1.532, 6.226, 7.231], [3.078, 3.54, 7.232], [-1.551, 0.888, 7.23], [0.0, 3.55, 7.263], [-4.614, 2.67, 7.833], [3.064, 5.312, 7.85], [-0.007, 0.012, 7.854], [-0.002, 5.348, 7.865], [-3.06, 5.329, 7.865], [-1.555, 2.65, 7.868], [1.555, 2.651, 7.871], [-4.613, 2.665, 9.689], [3.061, 5.319, 9.739], [0.002, 0.011, 9.743], [-3.059, 5.323, 9.757], [0.012, 5.323, 9.77], [1.526, 2.666, 9.784], [-1.526, 2.671, 9.78], [0.005, 3.557, 10.293], [-1.585, 0.857, 10.392], [1.571, 6.239, 10.402], [3.104, 3.524, 10.416], [-1.516, 6.273, 10.423], [-6.166, 3.515, 10.425], [-3.079, 3.568, 10.437], [4.57, 4.439, 12.188], [-4.574, 2.653, 12.246], [-2.59, 4.308, 12.351], [0.726, 1.074, 12.344], [1.889, 5.449, 12.332], [-0.742, 6.025, 12.352], [2.609, 2.765, 12.366], [-1.91, 1.634, 12.336], [0.0, 3.547, 12.562], [-0.768, 7.541, 14.523], [4.419, 5.747, 14.536], [2.301, 4.003, 14.618], [-2.305, 3.084, 14.614], [1.733, 6.66, 14.55], [-2.876, 5.742, 14.586], [-4.816, 4.016, 14.598], [-0.206, 4.912, 14.681], [0.207, 2.175, 14.674], [1.551, 1.772, 16.825], [3.077, 6.204, 16.789], [-1.549, 5.322, 16.826], [0.516, 7.049, 16.783], [3.597, 3.484, 16.804], [-1.014, 2.586, 16.811], [-3.6, 3.603, 16.804], [5.638, 5.37, 16.776], [1.018, 4.504, 16.822], [0.453, 0.893, 18.995], [2.008, 5.337, 19.037], [-2.627, 4.455, 19.008], [-4.617, 2.653, 19.015], [4.623, 4.434, 19.009], [-0.01, 3.546, 19.02], [-1.998, 1.74, 18.993], [-0.456, 6.189, 19.005], [2.615, 2.655, 19.042]]}}, {"contact_face": "(0001)", "contact_strains_percent": [-2.0, -2.0], "area_angstrom2": 57.4, "formula": "C64Nb24Si111", "electron_barrier_eV": 0.97, "hole_barrier_eV": 1.94, "interface_energy_J_per_m2": 2.6, "rough_electron_barrier_at_the_opposite_face_eV": 1.38, "k_mesh": [4, 4, 1], "largest_force_eV_per_angstrom": 0.069, "relaxation_settled": true, "thickest_mixed_layer_angstrom": 0.0, "contact_atoms": 72, "contact_atoms_over_3.6_angstrom_from_the_semiconductors": 52, "structure_from_the_learned_potential": {"lattice_angstrom": [[-7.692, -2.664, 0.0], [-1.538, -7.993, 0.0], [0.043, 0.82, 40.83]], "species": ["Si", "Si", "Si", "Si", "Nb", "Nb", "Si", "Nb", "Si", "Si", "Si", "Nb", "Nb", "Si", "Si", "Nb", "Si", "Si", "C", "Si", "Si", "Si", "Si", "Si", "Si", "Si", "C", "C", "C", "C", "C", "C", "C", "Si", "Si", "Si", "Si", "Si", "Si", "Si", "C", "C", "C", "C", "C", "C", "C", "Si", "Si", "Si", "Si", "Si", "Si", "Si", "C", "C", "C", "C", "C", "C", "C", "Si", "Si", "Si", "Si", "Si", "Si", "Si", "C", "C", "C", "C", "C", "C", "C", "Si", "Si", "Si", "Si", "Si", "Si", "Si", "C", "C", "C", "C", "C", "C", "C", "Si", "Si", "Si", "Si", "Si", "Si", "Si", "C", "C", "C", "C", "C", "C", "C", "Si", "Si", "Si", "Si", "Si", "Si", "Si", "C", "C", "C", "C", "C", "C", "C", "Si", "Si", "Si", "Si", "Si", "Si", "Si", "C", "C", "C", "C", "C", "C", "C", "Si", "Si", "Si", "Si", "Si", "Si", "Si", "C", "C", "C", "C", "C", "C", "C", "Nb", "Nb", "Si", "Si", "Si", "Si", "Si", "Si", "Nb", "Nb", "Nb", "Si", "Nb", "Si", "Si", "Si", "Si", "Si", "Nb", "Nb", "Nb", "Si", "Si", "Si", "Si", "Si", "Si", "Si", "Si", "Si", "Nb", "Nb", "Nb", "Si", "Si", "Si", "Si", "Si", "Si", "Nb", "Nb", "Nb", "Si", "Si", "Si", "Nb", "Nb", "Nb", "Si", "Si", "Si", "Si", "Si", "Si"], "cartesian_positions_angstrom": [[-8.288, -9.707, -15.232], [-2.571, -5.291, -15.224], [-7.168, -4.422, -15.201], [-2.153, -2.578, -15.196], [-4.658, -3.493, -15.245], [-7.737, -7.025, -15.209], [-5.237, -6.133, -15.172], [-3.118, -7.968, -15.211], [-5.614, -8.859, -15.16], [-7.786, -8.457, -13.127], [-3.072, -6.54, -13.114], [-6.922, -3.048, -13.026], [-2.392, -3.963, -13.01], [-4.961, -4.841, -12.978], [-4.354, -2.16, -12.904], [-5.437, -7.486, -12.904], [-7.509, -5.696, -12.833], [-1.821, -1.306, -12.838], [-1.575, -6.186, -12.134], [-6.164, -3.526, -10.462], [-3.078, -3.557, -10.445], [-1.532, -0.892, -10.428], [-7.714, -6.2, -10.396], [-4.642, -6.254, -10.425], [-6.124, -8.868, -10.409], [-1.534, -6.208, -10.324], [-4.631, -4.449, -9.819], [-6.181, -7.096, -9.752], [-7.694, -4.431, -9.766], [-3.082, -7.113, -9.769], [-3.067, -1.783, -9.768], [-7.667, -9.75, -9.759], [-1.535, -4.432, -9.732], [-4.619, -4.445, -7.908], [-7.691, -4.438, -7.877], [-3.072, -1.776, -7.878], [-6.161, -7.102, -7.858], [-7.675, -9.766, -7.873], [-3.084, -7.111, -7.873], [-1.537, -4.428, -7.855], [-6.152, -5.325, -7.251], [-3.082, -5.328, -7.259], [-4.608, -2.673, -7.256], [-1.534, -7.988, -7.256], [-4.62, -7.994, -7.247], [-7.692, -7.992, -7.237], [-1.536, -2.656, -7.238], [-7.691, -7.993, -5.347], [-6.151, -5.326, -5.354], [-4.612, -2.668, -5.357], [-4.616, -7.994, -5.351], [-3.079, -5.328, -5.357], [-1.536, -2.66, -5.348], [0.002, 0.002, -5.357], [-1.54, -4.44, -4.72], [-7.689, -4.438, -4.719], [-7.689, -9.771, -4.721], [-6.152, -7.103, -4.719], [-4.614, -4.441, -4.72], [-3.077, -1.776, -4.719], [-3.076, -7.105, -4.723], [-1.538, -4.441, -2.831], [-7.692, -4.441, -2.831], [-7.692, -9.77, -2.831], [-6.153, -7.105, -2.831], [-4.615, -4.441, -2.831], [-3.077, -1.776, -2.831], [-3.077, -7.105, -2.831], [-3.077, -3.553, -2.204], [-1.538, -0.888, -2.204], [-1.538, -6.217, -2.204], [-7.692, -6.217, -2.204], [-6.153, -3.553, -2.204], [-6.153, -8.882, -2.204], [-4.615, -6.217, -2.204], [-3.077, -3.553, -0.317], [-1.538, -0.888, -0.317], [-1.538, -6.217, -0.317], [-7.692, -6.217, -0.317], [-6.153, -3.553, -0.317], [-6.153, -8.882, -0.317], [-4.615, -6.217, -0.317], [-7.692, -7.993, 0.307], [-6.153, -5.329, 0.307], [-4.615, -2.664, 0.307], [-4.615, -7.993, 0.307], [-3.077, -5.329, 0.307], [-1.538, -2.664, 0.307], [0.0, 0.0, 0.307], [-7.692, -7.993, 2.2], [-6.153, -5.329, 2.2], [-4.615, -2.664, 2.2], [-4.615, -7.993, 2.2], [-3.077, -5.329, 2.2], [-1.538, -2.664, 2.2], [0.0, 0.0, 2.2], [-3.077, -3.553, 2.831], [-1.538, -0.888, 2.831], [-1.538, -6.217, 2.831], [-7.692, -6.217, 2.831], [-6.153, -3.553, 2.831], [-6.153, -8.882, 2.831], [-4.615, -6.217, 2.831], [-3.076, -3.555, 4.715], [-1.536, -0.888, 4.72], [-1.542, -6.219, 4.72], [-7.691, -6.219, 4.716], [-6.153, -3.554, 4.715], [-6.154, -8.884, 4.715], [-4.614, -6.222, 4.72], [-1.538, -4.441, 5.347], [-7.688, -4.443, 5.347], [-7.692, -9.77, 5.347], [-6.156, -7.111, 5.348], [-4.615, -4.442, 5.345], [-3.077, -1.779, 5.344], [-3.078, -7.108, 5.363], [-3.073, -1.773, 7.225], [-4.613, -4.45, 7.226], [-7.702, -9.77, 7.229], [-1.544, -4.436, 7.23], [-7.682, -4.443, 7.231], [-6.156, -7.119, 7.232], [-3.076, -7.11, 7.262], [-4.618, -2.664, 7.846], [-1.532, -2.656, 7.854], [-6.146, -5.348, 7.857], [-3.076, -5.313, 7.864], [-7.707, -7.995, 7.868], [-7.675, -2.679, 7.87], [-4.631, -8.008, 7.869], [-4.619, -2.67, 9.714], [-1.526, -2.651, 9.744], [-6.137, -5.351, 9.751], [-7.71, -7.995, 9.76], [-3.089, -5.334, 9.77], [-4.603, -8.002, 9.777], [-9.23, -10.656, 9.784], [-3.076, -7.107, 10.283], [-7.642, -4.469, 10.41], [-4.648, -4.44, 10.415], [-1.561, -4.382, 10.424], [-6.172, -7.147, 10.431], [-3.05, -1.82, 10.431], [-7.692, -9.746, 10.448], [-7.644, -6.243, 12.219], [-4.662, -2.66, 12.288], [-2.287, -1.584, 12.316], [-2.339, -4.619, 12.337], [-8.178, -9.0, 12.336], [-4.903, -5.213, 12.34], [-7.375, -3.69, 12.346], [-5.679, -7.898, 12.347], [-3.072, -7.111, 12.538], [-2.303, -3.113, 14.511], [-5.389, -6.654, 14.582], [-7.381, -4.917, 14.527], [-8.466, -10.24, 14.585], [-4.932, -3.996, 14.542], [-7.993, -7.566, 14.578], [-5.846, -9.321, 14.602], [-3.402, -8.474, 14.652], [-2.753, -5.748, 14.654], [-3.85, -4.881, 16.792], [-6.927, -8.447, 16.801], [-0.77, -1.354, 16.789], [-5.919, -3.176, 16.799], [-1.298, -4.06, 16.768], [-4.38, -7.613, 16.8], [-3.32, -2.177, 16.773], [-6.393, -5.724, 16.799], [-1.779, -6.614, 16.801], [-8.255, -8.852, 19.0], [-2.1, -1.749, 18.996], [-5.177, -5.301, 18.998], [-4.619, -2.673, 18.994], [-7.695, -6.228, 18.995], [-3.08, -7.115, 18.993], [-2.519, -4.488, 18.998], [-5.596, -8.045, 19.004], [-7.137, -3.603, 19.002], [-4.924, -4.027, 21.206], [-8.001, -7.58, 21.204], [-3.387, -8.468, 21.203], [-8.46, -10.225, 21.205], [-2.309, -3.12, 21.206], [-5.383, -6.672, 21.204], [-5.841, -9.318, 21.212], [-7.377, -4.878, 21.208], [-2.764, -5.762, 21.206], [-3.848, -4.901, 23.418], [-6.921, -8.444, 23.418], [-0.77, -1.345, 23.414], [-5.916, -3.185, 23.408], [-1.289, -4.069, 23.404], [-4.372, -7.618, 23.412], [-3.315, -2.169, 23.409], [-6.399, -5.728, 23.41], [-1.789, -6.612, 23.403]]}, "structure_relaxed_in_r2scan": {"lattice_angstrom": [[-7.692, -2.664, 0.0], [-1.538, -7.993, 0.0], [0.045, 0.806, 40.824]], "species": ["Si", "Si", "Si", "Si", "Nb", "Nb", "Si", "Nb", "Si", "Si", "Si", "Nb", "Nb", "Si", "Si", "Nb", "Si", "Si", "C", "Si", "Si", "Si", "Si", "Si", "Si", "Si", "C", "C", "C", "C", "C", "C", "C", "Si", "Si", "Si", "Si", "Si", "Si", "Si", "C", "C", "C", "C", "C", "C", "C", "Si", "Si", "Si", "Si", "Si", "Si", "Si", "C", "C", "C", "C", "C", "C", "C", "Si", "Si", "Si", "Si", "Si", "Si", "Si", "C", "C", "C", "C", "C", "C", "C", "Si", "Si", "Si", "Si", "Si", "Si", "Si", "C", "C", "C", "C", "C", "C", "C", "Si", "Si", "Si", "Si", "Si", "Si", "Si", "C", "C", "C", "C", "C", "C", "C", "Si", "Si", "Si", "Si", "Si", "Si", "Si", "C", "C", "C", "C", "C", "C", "C", "Si", "Si", "Si", "Si", "Si", "Si", "Si", "C", "C", "C", "C", "C", "C", "C", "Si", "Si", "Si", "Si", "Si", "Si", "Si", "C", "C", "C", "C", "C", "C", "C", "Nb", "Nb", "Si", "Si", "Si", "Si", "Si", "Si", "Nb", "Nb", "Nb", "Si", "Nb", "Si", "Si", "Si", "Si", "Si", "Nb", "Nb", "Nb", "Si", "Si", "Si", "Si", "Si", "Si", "Si", "Si", "Si", "Nb", "Nb", "Nb", "Si", "Si", "Si", "Si", "Si", "Si", "Nb", "Nb", "Nb", "Si", "Si", "Si", "Nb", "Nb", "Nb", "Si", "Si", "Si", "Si", "Si", "Si"], "cartesian_positions_angstrom": [[-8.295, -9.68, -15.209], [-2.566, -5.288, -15.202], [-7.161, -4.398, -15.176], [-2.161, -2.563, -15.152], [-4.652, -3.48, -15.197], [-7.746, -6.999, -15.197], [-5.251, -6.105, -15.155], [-3.116, -7.956, -15.189], [-5.603, -8.853, -15.135], [-7.771, -8.433, -13.089], [-3.105, -6.533, -13.063], [-6.94, -2.994, -13.044], [-2.369, -3.978, -13.028], [-4.945, -4.852, -12.978], [-4.382, -2.138, -12.846], [-5.443, -7.475, -12.901], [-7.492, -5.661, -12.844], [-1.841, -1.29, -12.825], [-1.575, -6.193, -12.147], [-6.163, -3.522, -10.467], [-3.096, -3.552, -10.449], [-1.544, -0.896, -10.401], [-7.69, -6.21, -10.393], [-4.63, -6.271, -10.425], [-6.127, -8.856, -10.401], [-1.533, -6.213, -10.32], [-4.633, -4.457, -9.82], [-6.17, -7.095, -9.722], [-7.696, -4.441, -9.772], [-3.074, -7.117, -9.751], [-3.077, -1.782, -9.755], [-7.67, -9.751, -9.756], [-1.533, -4.432, -9.749], [-4.622, -4.45, -7.908], [-7.693, -4.444, -7.875], [-3.075, -1.781, -7.873], [-6.16, -7.106, -7.844], [-7.677, -9.769, -7.872], [-3.08, -7.112, -7.866], [-1.536, -4.431, -7.861], [-6.154, -5.326, -7.244], [-3.081, -5.328, -7.258], [-4.611, -2.676, -7.254], [-1.532, -7.995, -7.251], [-4.617, -7.998, -7.238], [-7.695, -7.996, -7.229], [-1.538, -2.661, -7.235], [-7.694, -7.996, -5.344], [-6.153, -5.326, -5.351], [-4.614, -2.67, -5.357], [-4.615, -7.996, -5.348], [-3.08, -5.329, -5.358], [-1.538, -2.664, -5.347], [0.003, -0.001, -5.355], [-1.541, -4.442, -4.717], [-7.691, -4.44, -4.716], [-7.689, -9.773, -4.718], [-6.154, -7.104, -4.717], [-4.615, -4.442, -4.718], [-3.078, -1.778, -4.717], [-3.075, -7.105, -4.72], [-1.538, -4.441, -2.831], [-7.692, -4.441, -2.831], [-7.692, -9.77, -2.831], [-6.153, -7.105, -2.831], [-4.615, -4.441, -2.831], [-3.077, -1.776, -2.831], [-3.077, -7.105, -2.831], [-3.077, -3.553, -2.204], [-1.538, -0.888, -2.204], [-1.538, -6.217, -2.204], [-7.692, -6.217, -2.204], [-6.153, -3.553, -2.204], [-6.153, -8.882, -2.204], [-4.615, -6.217, -2.204], [-3.077, -3.553, -0.317], [-1.538, -0.888, -0.317], [-1.538, -6.217, -0.317], [-7.692, -6.217, -0.317], [-6.153, -3.553, -0.317], [-6.153, -8.882, -0.317], [-4.615, -6.217, -0.317], [-7.692, -7.993, 0.307], [-6.153, -5.329, 0.307], [-4.615, -2.664, 0.307], [-4.615, -7.993, 0.307], [-3.077, -5.329, 0.307], [-1.538, -2.664, 0.307], [0.0, 0.0, 0.307], [-7.692, -7.993, 2.2], [-6.153, -5.329, 2.2], [-4.615, -2.664, 2.2], [-4.615, -7.993, 2.2], [-3.077, -5.329, 2.2], [-1.538, -2.664, 2.2], [0.0, 0.0, 2.2], [-3.077, -3.553, 2.831], [-1.538, -0.888, 2.831], [-1.538, -6.217, 2.831], [-7.692, -6.217, 2.831], [-6.153, -3.553, 2.831], [-6.153, -8.882, 2.831], [-4.615, -6.217, 2.831], [-3.075, -3.553, 4.714], [-1.536, -0.887, 4.719], [-1.541, -6.216, 4.719], [-7.691, -6.218, 4.715], [-6.153, -3.552, 4.715], [-6.153, -8.882, 4.714], [-4.614, -6.22, 4.72], [-1.537, -4.438, 5.346], [-7.688, -4.442, 5.345], [-7.693, -9.768, 5.344], [-6.156, -7.108, 5.347], [-4.614, -4.44, 5.341], [-3.075, -1.777, 5.341], [-3.077, -7.106, 5.361], [-3.07, -1.766, 7.222], [-4.61, -4.447, 7.222], [-7.703, -9.767, 7.226], [-1.545, -4.431, 7.23], [-7.679, -4.441, 7.23], [-6.154, -7.115, 7.232], [-3.077, -7.106, 7.262], [-4.615, -2.657, 7.834], [-1.531, -2.652, 7.854], [-6.14, -5.342, 7.851], [-3.076, -5.307, 7.864], [-7.707, -7.99, 7.865], [-7.676, -2.677, 7.866], [-4.631, -8.005, 7.868], [-4.623, -2.666, 9.69], [-1.541, -2.652, 9.743], [-6.137, -5.335, 9.742], [-7.706, -7.999, 9.757], [-3.087, -5.337, 9.77], [-4.601, -7.989, 9.78], [-9.244, -10.653, 9.776], [-3.079, -7.1, 10.289], [-7.647, -4.47, 10.397], [-4.644, -4.419, 10.406], [-1.558, -4.387, 10.421], [-6.172, -7.13, 10.414], [-3.067, -1.81, 10.422], [-7.697, -9.756, 10.437], [-7.635, -6.255, 12.188], [-4.672, -2.643, 12.252], [-2.285, -1.572, 12.326], [-2.325, -4.645, 12.34], [-8.148, -8.976, 12.361], [-4.949, -5.187, 12.349], [-7.355, -3.726, 12.35], [-5.722, -7.935, 12.377], [-3.081, -7.11, 12.565], [-2.31, -3.117, 14.516], [-5.371, -6.647, 14.597], [-7.4, -4.916, 14.544], [-8.477, -10.25, 14.591], [-4.919, -3.997, 14.548], [-7.987, -7.574, 14.579], [-5.855, -9.316, 14.594], [-3.4, -8.472, 14.663], [-2.754, -5.761, 14.661], [-3.85, -4.886, 16.802], [-6.926, -8.448, 16.822], [-0.769, -1.353, 16.809], [-5.919, -3.175, 16.808], [-1.298, -4.056, 16.78], [-4.394, -7.618, 16.814], [-3.319, -2.184, 16.785], [-6.396, -5.726, 16.808], [-1.764, -6.615, 16.813], [-8.252, -8.85, 19.016], [-2.104, -1.751, 19.007], [-5.176, -5.299, 19.01], [-4.62, -2.673, 19.014], [-7.693, -6.229, 19.016], [-3.079, -7.115, 19.008], [-2.518, -4.484, 19.004], [-5.598, -8.047, 19.017], [-7.134, -3.602, 19.013], [-4.928, -4.026, 21.228], [-8.002, -7.582, 21.226], [-3.385, -8.471, 21.225], [-8.465, -10.223, 21.219], [-2.309, -3.119, 21.217], [-5.384, -6.672, 21.219], [-5.843, -9.319, 21.226], [-7.387, -4.874, 21.228], [-2.771, -5.76, 21.221], [-3.855, -4.896, 23.448], [-6.916, -8.446, 23.445], [-0.772, -1.345, 23.454], [-5.928, -3.173, 23.441], [-1.302, -4.066, 23.433], [-4.39, -7.61, 23.446], [-3.307, -2.177, 23.438], [-6.382, -5.734, 23.439], [-1.777, -6.615, 23.434]]}}], "run_times": ["structure search with the learned potential PET-MAD, 3 runs (181 to 257 atoms): 1,082 to 1,658 s each on 16 vCPUs (AMD EPYC).", "r²SCAN relaxation in our DFT code, 2 runs (181 to 199 atoms): 136 to 157 s each on 16 vCPUs (AMD EPYC).", "r²SCAN single point in our DFT code (181 atoms): 575 s on 16 vCPUs (Intel Xeon).", "r²SCAN single point in our DFT code (199 atoms): 271 s on 16 vCPUs (AMD EPYC)."]}